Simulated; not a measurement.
{"formula": "La8PdAu2", "space_group": "C2/m", "property": "Mössbauer parameters", "of": {"nucleus": "197Au"}, "method": {"name": "r²SCAN", "program": "dft", "known_error": "Those of linear gold(I) were 11 to 38% too small, and those of square-planar gold(III) up to 1.9 mm/s off, most of all where the measured one is near zero."}, "notes": ["Spin–orbit coupling is left out, which can move the gradients at and beside Au. In our tests it moved some heavy elements' by next to nothing, and Bi's in Bi₂Se₃ by over half.", "The line was fitted to shifts from −1.47 to +2.45 mm/s, so one outside that range may be further off."], "structure": {"cell": {"a": 19.3, "b": 5.26, "c": 7.068, "beta": 108.79}, "sites": [["La", "4i", 0.0894, 0, 0.4671], ["La", "4i", 0.1702, 0, 0.0103], ["La", "4i", 0.2981, 0, 0.6544], ["La", "4i", 0.4783, 0, 0.206], ["Pd", "2a", 0, 0, 0], ["Au", "4i", 0.3294, 0, 0.2558]], "relaxed_in": "r²SCAN", "starting_structure": "a calculated one from the Alexandria database"}, "values": {"sites": {"Au": {"isomer_shift_mm_per_s": null, "quadrupole_splitting_mm_per_s": 2.46, "Vzz_1e21_V_per_m2": 22.6, "asymmetry": 0.39, "Vzz_axis": "at 13° to its shortest bond (to La)"}}}, "ground_state": {"method": "r²SCAN", "program": "dft", "energy_above_hull_meV_per_atom": null, "magnetic_order": "none"}, "notes_on_the_results": {"notes": ["The parameters are for atoms at rest. Velocities are for the γ ray of 77.3 keV. The splitting has the sign of eQVzz, for the ground level's tabulated quadrupole moment Q of +547 mb (Stone, IAEA, INDC(NDS)-0833, 2021).", "At Au the isomer shift comes out as +6.72 mm/s.", "By Löwdin's projections in the DFT code, Au's d orbitals hold 9.49 electrons, and dxy + dx²−y² − (dxz + dyz)/2 − dz² is +0.02, with z along the axis of Vzz. These counts move charge from anions to cations, so they compare only between sites with like neighbours, and to about 0.03 electron. A positive imbalance makes Vzz more positive, but uneven p orbitals, which aren't counted, often outweigh it.", "The isomer shift is against a source in Pt, from the density at the nucleus by a straight line that is fitted to the measured shifts of 12 sites. It misses those by nearly a fifth of their range, so the shift isn't given as a value.", "The remaining notes are on the crystal's structure and ground state.", "We don't give the energy above the hull, which is in doubt."]}, "run_times": {"this_property": ["r²SCAN single point with electric field gradients (11 atoms, 576 k-points): 3.5 min on 4 vCPUs (Intel Xeon).", "r²SCAN single point with electric field gradients on a coarser k-mesh as a check (11 atoms, 288 k-points): 61 s on 4 vCPUs (Intel Xeon).", "r²SCAN single point (11 atoms, 288 k-points): 29 s on 16 vCPUs (AMD EPYC).", "Together these used 26 vCPU-minutes."]}}